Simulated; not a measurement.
{"formula": "MnCuAuGa", "space_group": "F-43m", "property": "Bader charges", "method": {"name": "r²SCAN, with Bader's analysis of the density", "program": "our DFT code", "known_error": "In our tests on over 100 crystals, our DFT code's and VASP's mean charges of an element differed by 0.01 e in the median, and by about 0.3 e at most, in perchlorates, where our DFT code's match a calculation with all the electrons."}, "notes": ["A Bader charge is not an oxidation state: in a salt it's usually smaller, and in an alloy it also counts how the atoms share the space.", "Our own script averages the atoms' charges, and gives any maximum of the density on a bond between two like atoms of a non-metal or metalloid to those atoms.", "Electrons between the atoms, as in an electride, count as an atom's unless the density has a maximum there.", "The values leave out spin–orbit coupling.", "The remaining notes are on the crystal's structure and ground state.", "r²SCAN can give a metal moments that are too large, or that the real one lacks, and can choose the wrong order."], "values": {"mean_charges_e": {"Mn": 0.86, "Cu": -0.12, "Au": -1.11, "Ga": 0.37}, "mean_basin_volumes_Å3": {"Mn": 11.2, "Cu": 13.4, "Au": 21.0, "Ga": 13.5}}, "structure": {"cell": {"a": 6.184}, "sites": [["Mn", "4a", 0, 0, 0], ["Cu", "4c", 0.25, 0.25, 0.25], ["Au", "4d", 0.75, 0.75, 0.75], ["Ga", "4b", 0.5, 0.5, 0.5]], "relaxed_in": "r²SCAN", "starting_structure": "a calculated one from the Open Quantum Materials Database"}, "ground_state": {"method": "r²SCAN", "program": "our DFT code", "energy_above_hull_meV_per_atom": 77, "magnetic_order": "ferromagnetic"}, "run_times": {"this_property": ["Our DFT code, r²SCAN single point with Bader charges (4 atoms, 16×16×16 k-mesh, spin-polarised): 59 s on 4 vCPUs (Intel Xeon)."]}}